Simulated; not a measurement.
{"formula": "EuPdSi", "space_group": "P2_13", "property": "Bader charges", "method": {"name": "r²SCAN, with Bader's analysis of the density", "program": "our DFT code", "known_error": "In our tests on over 100 crystals, our DFT code's and VASP's mean charges of an element differed by 0.01 e in the median, and by about 0.3 e at most, in perchlorates, where our DFT code's match a calculation with all the electrons."}, "notes": ["A Bader charge is not an oxidation state: in a salt it's usually smaller, and in an alloy it also counts how the atoms share the space.", "Our own script averages the atoms' charges, and gives any maximum of the density on a bond between two like atoms of a non-metal or metalloid to those atoms.", "Electrons between the atoms, as in an electride, count as an atom's unless the density has a maximum there.", "The remaining notes are on the crystal's structure and ground state.", "r²SCAN puts Eu's filled 4f levels too high, which narrows the gap of a compound of divalent Eu or closes it, and its volume can be 5% too small.", "r²SCAN can choose the wrong magnetic order in a metal."], "caution": "The crystal's structure or ground state is in some doubt; see the notes after the results.", "structure": {"cell": {"a": 6.425}, "sites": [["Eu", "4a", 0.1241, 0.1241, 0.1241], ["Pd", "4a", 0.4135, 0.4135, 0.4135], ["Si", "4a", 0.8313, 0.8313, 0.8313]], "relaxed_in": "r²SCAN", "starting_structure": "a calculated one from the Materials Project"}, "values": {"mean_charges_e": {"Eu": 1.35, "Pd": -1.43, "Si": 0.08}, "mean_basin_volumes_Å3": {"Eu": 21.1, "Pd": 25.9, "Si": 19.3}}, "ground_state": {"method": "r²SCAN", "program": "our DFT code", "energy_above_hull_meV_per_atom": 0, "magnetic_order": "ferromagnetic", "kind_of_order_is_decided_in_this_method": false}, "notes_on_the_results": {"notes": ["The remaining notes are on the crystal's structure and ground state.", "The magnetic order is undecided, since the lowest states are too close to rank with confidence."]}, "run_times": {"this_property": ["Our DFT code, r²SCAN single point with Bader charges (12 atoms, 432 k-points, spin-polarised): 42 s on 16 vCPUs (AMD EPYC)."]}}